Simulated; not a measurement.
{"formula": "Na4CuPt3O8", "space_group": "C2/m", "property": "relaxed structure and formation energy", "method": {"name": "r²SCAN", "program": "dft", "known_error": "On oxides and halides in our tests, it missed measured formation enthalpies by 0.07 eV per atom and volumes by 1% on average. Its competing phases and elements may have used any of our builds. Put on one zero, their energies agreed within 0.13 meV per atom in nine of ten, but about one magnetic run in fifty ended in another state."}, "notes": ["A learned potential took the relaxation's first steps, and DFT finished it. No distortion of lower symmetry was looked for, except any that an order of spins or orbitals brings, so the crystal may be unstable against one.", "The values with spin–orbit coupling rest on a further run, with no atom moved and the spins started along c. All the others leave it out.", "The hull is built from a list of measured and predicted phases of these elements, in the same method. Most of those were relaxed by a learned potential and then loosely by DFT, which in a few left the potential's cell as it was.", "In our tests the cohesive energies of 22 transition metals missed by 0.4 eV per atom on average, and a compound carries its elements' errors in proportion.", "A label such as Na1 counts that element's sites, in the structure's order.", "The formation energy is relative to bcc Na, fcc Cu, fcc Pt and O₂ molecules.", "Our list of phases has no other structure of this formula, so none was compared.", "r²SCAN binds monovalent Cu in oxides too weakly against divalent Cu and the metal, by about 0.1 eV for each Cu atom in our test against measurement. So it makes Cu₂O unstable against CuO and Cu, though the real one is stable.", "r²SCAN can choose the wrong magnetic order, or give one to a crystal that really has none."], "caution": "Some of these results are doubtful; see the notes after them.", "values": {"formation_energy_eV_per_atom": -1.137, "energy_above_hull_meV_per_atom": 43, "cohesive_energy_eV_per_atom": 4.13, "band_gap_eV": 0.89, "density_g_per_cm3": 7.62, "volume_Å3_per_atom": 11.84, "magnetic_order": "antiferromagnetic", "kind_of_order_is_decided_in_this_method": true, "net_moment_μB_per_formula_unit": 0.0, "formation_energy_with_spin_orbit_eV_per_atom": -1.145, "band_gap_with_spin_orbit_eV": 0.81, "dimensions_of_bonding": 3, "is_polar": false, "nearest_neighbours_Å": {"Cu–O": 1.98, "Pt–O": 2.03, "Na–O": 2.22}, "neighbours": {"Na1": "6 O (2 at 2.22 and 4 at 2.44 Å)", "Na2": "6 O (2 at 2.30 and 4 at 2.48 Å) [NaO₆ octahedron, angles 75 to 105°]", "Na3": "4 O (2 at 2.29 and 2 at 2.31 Å) [NaO₄ square, angles 83 to 97°]", "Cu": "4 O at 1.98 Å [CuO₄ square, angles 83 to 97°]", "Pt1": "4 O at 2.03 Å [PtO₄ square, angles 80 to 100°]", "Pt2": "6 O (4 at 2.03 and 2 at 2.05 Å) [PtO₆ octahedron, angles 83 to 97°]", "O1 and O2": "2 Pt at 2.03 Å and 3 Na at 2.22 to 2.31 Å", "O3": "1 Cu at 1.98 Å, 2 Pt at 2.03 and 2.05 Å and 2 Na at 2.44 and 2.48 Å"}, "shortest_distances_of_other_pairs_Å": {"Na–Cu": 2.99, "Na–Pt": 2.99, "Na–Na": 3.03, "Cu–Pt": 3.03, "Pt–Pt": 3.03}, "lowest_mixture_of_other_formulas": [{"formula": "Na2PtO3", "space_group": "Fddd", "share_of_atoms": 0.675, "formation_energy_eV_per_atom": -1.335, "structure_is_from": "the Materials Project"}, {"formula": "NaPt3O4", "space_group": "Pm-3n", "share_of_atoms": 0.2, "formation_energy_eV_per_atom": -0.91, "structure_is_from": "the Materials Project"}, {"formula": "CuO", "space_group": "C2/c", "share_of_atoms": 0.125, "formation_energy_eV_per_atom": -0.771, "structure_is_from": "the Materials Project"}], "energy_above_that_mixture_meV_per_atom": 43}, "structure": {"cell": {"a": 11.705, "b": 6.067, "c": 5.981, "beta": 116.91}, "sites": [["Na", "2a", 0, 0, 0], ["Na", "2b", 0, 0.5, 0], ["Na", "4f", 0.25, 0.25, 0.5], ["Cu", "2c", 0, 0, 0.5], ["Pt", "2d", 0, 0.5, 0.5], ["Pt", "4e", 0.25, 0.25, 0], ["O", "4i", 0.2128, 0, 0.1828], ["O", "4i", 0.2794, 0, 0.8073], ["O", "8j", 0.0596, 0.2441, 0.7461]], "relaxed_in": "r²SCAN", "before_relaxation": {"source": "a calculated one from the Alexandria database", "space_group": "C2/m", "cell": {"a": 11.902, "b": 6.16, "c": 6.064, "beta": 116.69}, "sites": [["Na", "2a", 0, 0, 0], ["Na", "2b", 0, 0.5, 0], ["Na", "4f", 0.25, 0.25, 0.5], ["Cu", "2c", 0, 0, 0.5], ["Pt", "2d", 0, 0.5, 0.5], ["Pt", "4e", 0.25, 0.25, 0], ["O", "4i", 0.2117, 0, 0.1807], ["O", "4i", 0.2813, 0, 0.81], ["O", "8j", 0.0612, 0.2453, 0.7438]]}}, "notes_on_the_results": {"notes": ["Through its 6 O, Na1 shares edges with 2 Na, 2 Cu and 4 Pt, and corners with 4 Na (Na–O–Na 99°) and 4 Pt. Through its 6 O, Na2 shares edges with 2 Na and 6 Pt, and corners with 4 Na (Na–O–Na 97°) and 4 Cu. Through its 4 O, Na3 shares edges with 2 Na and 2 Pt, and corners with 4 Na (Na–O–Na 97 to 99°) and 4 Pt. Through its 4 O, Cu shares edges with 2 Na and 2 Pt, and corners with 4 Na and 4 Pt. Through its 4 O, Pt1 shares edges with 2 Na and 2 Cu, and corners with 4 Na and 4 Pt (Pt–O–Pt 115°). Through its 6 O, Pt2 shares edges with 6 Na and 2 Pt, and corners with 4 Na, 2 Cu and 2 Pt (Pt–O–Pt 115°).", "Whether the band gap is direct is left open, since the calculated cell, of 32 atoms, is nearly 4 copies of a smaller one, whose bands it folds together.", "Without a U, the gap in r²SCAN of a compound with moments on an open d shell can be several times too narrow."]}, "run_times": {"relaxation_and_ground_state": ["The learned potential PET-MAD, first guess at the structure, which DFT may not use (16 atoms): 17 s on 4 vCPUs (AMD EPYC).", "r²SCAN single point, 2 runs (16 atoms): 6 s (120 k-points, light settings) and 16 s (48 k-points, spin-polarised) on 4 vCPUs.", "r²SCAN single point, 11 runs (spin-polarised): from 10 s (16 atoms, 128 k-points, light settings) to 39 s (32 atoms, 120 k-points) on 16 vCPUs, summing to 4.1 min.", "r²SCAN relaxation (16 atoms, 120 k-points, spin-polarised, 6 steps): 11 s on 16 vCPUs (AMD EPYC).", "r²SCAN single point with band energies, 4 runs (32 atoms, spin-polarised): from 26 s (36 k-points, bands at 16 k-points) to 2.1 min (120 k-points, bands at 194 k-points) on 16 vCPUs (Intel Xeon), summing to 4.7 min.", "r²SCAN+SOC single point with band energies (32 atoms, 36 k-points, bands at 16 k-points): 1.7 min on 16 vCPUs (Intel Xeon).", "Together these used 2.9 vCPU-hours."]}}